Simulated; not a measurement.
{"formula": "RhPtAuIn", "space_group": "F-43m", "property": "Bader charges", "method": {"name": "r²SCAN, with Bader's analysis of the density", "program": "our DFT code", "known_error": "In our tests on over 100 crystals, our DFT code's and VASP's mean charges of an element differed by 0.01 e in the median, and by about 0.3 e at most, in perchlorates, where our DFT code's match a calculation with all the electrons."}, "notes": ["A Bader charge is not an oxidation state: in a salt it's usually smaller, and in an alloy it also counts how the atoms share the space.", "Our own script averages the atoms' charges, and gives any maximum of the density on a bond between two like atoms of a non-metal or metalloid to those atoms.", "Electrons between the atoms, as in an electride, count as an atom's unless the density has a maximum there.", "The values leave out spin–orbit coupling."], "structure": {"cell": {"a": 6.413}, "sites": [["Rh", "4a", 0, 0, 0], ["Pt", "4b", 0.5, 0.5, 0.5], ["Au", "4c", 0.25, 0.25, 0.25], ["In", "4d", 0.75, 0.75, 0.75]], "relaxed_in": "r²SCAN", "starting_structure": "a calculated one from the Alexandria database"}, "values": {"mean_charges_e": {"Rh": -0.18, "Pt": -0.52, "Au": -0.23, "In": 0.93}, "mean_basin_volumes_Å3": {"Rh": 16.2, "Pt": 18.4, "Au": 17.3, "In": 14.0}}, "ground_state": {"method": "r²SCAN", "program": "our DFT code", "energy_above_hull_meV_per_atom": 74, "magnetic_order": "none"}, "run_times": {"this_property": ["Our DFT code, r²SCAN single point with Bader charges (4 atoms, 15×15×15 k-mesh): 24 s on 4 vCPUs (Intel Xeon)."]}}